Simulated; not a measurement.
{"formula": "CsRbIn2I8", "space_group": "R-3", "property": "orbital make-up of the electronic states", "method": {"name": "r²SCAN+rVV10, with Löwdin's projections of the states", "program": "our DFT code", "known_error": "In our tests on 61 crystals, our DFT code and VASP agreed within 0.05 eV on a centre and 1 point on a share nine times in ten, but another choice of orbitals often changes a share by 10 to 60% of itself, and typically moves a centre by 0.1 eV, or by 0.3 for an early metal's d and 0.7 for a metal's p."}, "notes": ["Our DFT code projects the states on free atoms' orbitals, made orthogonal by Löwdin's method, and our own script averages over energy, so counts and shares are approximate.", "A shell's centre is the mean energy of the middle 80% of its filled states, over all its element's atoms, and its marks are the means around their 10% and 90% points. Its count includes its share of the bonds, so a formally empty shell has one too.", "Energies are from the valence-band top, and states are counted down to −17 eV. A shell may have gaps between its marks, so its centre is a mean and needn't be a level. Weight in a distant band can pull a mark far out, and the centre too.", "The shares of the highest filled and the lowest empty state are means over any states that are degenerate with them. Those within 0.3 eV can differ, since a flatter band nearby can outweigh that state.", "The rest of the states lies in shells that aren't named, such as most elements' outer s, or in no orbital, as between the atoms. Most metals' empty p shells aren't projected on, so their neighbours' counts and shares take in part of that weight.", "The empty d shell of Cs isn't projected on, so the other atoms' shares take in part of that weight.", "These states are calculated without spin–orbit coupling, which would split Cs 5p, I 5p, In 5p and Rb 4p.", "The remaining notes are on the crystal's structure and ground state.", "The gap of a halide in r²SCAN+rVV10 is typically 25 to 35% too narrow, by our tests.", "With spin–orbit coupling a gap in r²SCAN+rVV10 is usually too narrow, so it needn't be nearer the real one than the gap without."], "values": {"filled_shells": {"Cs 5p": {"electrons_per_atom": 6.0, "centre_eV": -7.27, "lower_mark_eV": -7.3, "upper_mark_eV": -7.2}, "Rb 4p": {"electrons_per_atom": 6.0, "centre_eV": -9.85, "lower_mark_eV": -9.9, "upper_mark_eV": -9.8}, "In 5s": {"electrons_per_atom": 1.0, "centre_eV": -5.51, "lower_mark_eV": -11.8, "upper_mark_eV": -4.5}, "In 5p": {"electrons_per_atom": 1.6, "centre_eV": null, "lower_mark_eV": null, "upper_mark_eV": -1.4}, "I 5p": {"electrons_per_atom": 5.3, "centre_eV": -1.06, "lower_mark_eV": -2.7, "upper_mark_eV": -0.2}}, "shares_within_0.3_eV_of_the_valence_band_top_percent": {"I 5p": 98, "the rest": 1}, "shares_within_0.3_eV_of_the_conduction_band_bottom_percent": {"I 5p": 45, "In 5s": 42, "In 5p": 1, "the rest": 12}, "shares_of_the_highest_filled_state_percent": {"I 5p": 99, "the rest": 1}, "shares_of_the_lowest_empty_state_percent": {"In 5s": 38, "I 5p": 37, "the rest": 25}}, "structure": {"cell": {"a": 7.852, "c": 32.203}, "sites": [["Cs", "3a", 0, 0, 0], ["Rb", "3b", 0, 0, 0.5], ["In", "6c", 0, 0, 0.2577], ["I", "6c", 0, 0, 0.3421], ["I", "18f", 0.0223, 0.3962, 0.5629]], "relaxed_in": "r²SCAN+rVV10", "starting_structure": "a calculated one from the Alexandria database"}, "ground_state": {"method": "r²SCAN+rVV10", "program": "our DFT code", "energy_above_hull_meV_per_atom": 18, "magnetic_order": "none"}, "notes_on_the_results": {"notes": ["Part of In 5p lies far down, among the s bands, which pull its lower mark down to −11.3 eV, and can pull its centre too, which comes out at −4.45 eV, so neither is given as a value.", "The highest energy at which Cs 5p holds most of the states is −7.22 eV, and the next band begins 2.50 eV above that. The highest energy at which Rb 4p holds most of the states is −9.82 eV, and the next band begins 2.50 eV above that."]}, "run_times": {"this_property": ["Our DFT code, r²SCAN+rVV10 single point with density of states (12 atoms, 4×4×4 k-mesh, 9×9×9 k-mesh for the density of states): 32 s on 16 vCPUs (AMD EPYC)."]}}